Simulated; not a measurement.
{"formula": "Ni2Pt3Cu4", "space_group": "C2/m", "property": "electric field gradients and quadrupole couplings", "method": {"name": "r²SCAN", "program": "our DFT code", "known_error": "These runs use our DFT code's usual PAW data, as the ground state did."}, "notes": ["The gradients are for atoms at rest. Vzz is the tensor's principal value of largest size. A coupling is the size of eQVzz/h, for the isotope's tabulated quadrupole moment Q (Stone, IAEA, INDC(NDS)-0833, 2021). A site's number counts its element's sites in the structure's order.", "Spin–orbit coupling is left out, which can move the gradients at and beside Pt. In our tests it moved some heavy elements' by next to nothing, and Bi's in Bi₂Se₃ by over half.", "At Ni, Cu1 and Cu2, a coarser mesh of k-points may change the gradient by up to a quarter, or by 0.04 × 10²¹ V/m² where it is small.", "The gradients are those of the magnetic state, whose order, uneven filling of the orbitals or slight distortion can give a site a gradient or an asymmetry that the structure's symmetry forbids. Where it makes a site's atoms differ, the largest is given. An NQR line leaves out the hyperfine field of that order, which would split it.", "The remaining notes are on the crystal's structure and ground state.", "r²SCAN can give a metal moments that are too large, or that the real one lacks, and can choose the wrong order."], "caution": "Some of these results are doubtful; see the notes after them.", "values": {"sites": {"Ni": {"Vzz_1e21_V_per_m2": -2.01, "asymmetry": 0.16, "isotope": "61Ni", "quadrupole_coupling_size_MHz": 7.88, "highest_NQR_line_MHz": 3.95}, "Pt1": {"Vzz_1e21_V_per_m2": 8.51, "asymmetry": 0.86, "Vzz_axis": "at 65° to its shortest bond (to Cu)"}, "Pt2": {"Vzz_1e21_V_per_m2": -9.86, "asymmetry": 0.42, "Vzz_axis": "along b (towards a neighbouring Pt)"}, "Cu1": {"Vzz_1e21_V_per_m2": 1.27, "asymmetry": 0.66, "isotope": "63Cu", "quadrupole_coupling_size_MHz": 6.76, "highest_NQR_line_MHz": 3.62}, "Cu2": {"Vzz_1e21_V_per_m2": 1.09, "asymmetry": 0.94, "isotope": "63Cu", "quadrupole_coupling_size_MHz": 5.78, "highest_NQR_line_MHz": 3.29}}}, "structure": {"cell": {"a": 13.249, "b": 2.685, "c": 7.061, "beta": 114.26}, "sites": [["Ni", "4i", 0.3288, 0, 0.9949], ["Pt", "2a", 0, 0, 0], ["Pt", "4i", 0.1456, 0, 0.6715], ["Cu", "4i", 0.187, 0, 0.3349], ["Cu", "4i", 0.4745, 0, 0.6659]], "relaxed_in": "r²SCAN", "starting_structure": "a calculated one from the Alexandria database"}, "ground_state": {"method": "r²SCAN", "program": "our DFT code", "energy_above_hull_meV_per_atom": 48, "magnetic_order": "ferromagnetic"}, "notes_on_the_results": {"notes": ["By Löwdin's projections in our DFT code, Pt1's d orbitals hold 9.16 electrons, and dxy + dx²−y² − (dxz + dyz)/2 − dz² is 0.00, with z along the axis of Vzz; Pt2's d orbitals hold 9.18 electrons, and dxy + dx²−y² − (dxz + dyz)/2 − dz² is +0.09, with z along the axis of Vzz. These counts move charge from anions to cations, so they compare only between sites with like neighbours, and to about 0.03 electron. A positive imbalance makes Vzz more positive, but uneven p orbitals, which aren't counted, often outweigh it.", "The gradient at Pt1 and Pt2 is what is left of large parts that cancel.", "The gradient at Ni is less sure than the known error says. In our repeats of gradients over 0.3 × 10²¹ V/m² that passed our other checks, our DFT code's and VASP's sizes differed by over a quarter at 17 of 48 sites of Ni, against 4% of the sites of most other elements.", "We haven't compared a gradient at Pt1 and Pt2 with measurement, so the known error doesn't cover it.", "Where the asymmetry is near 1, Vzz's sign and axis say little."]}, "run_times": {"this_property": ["Our DFT code, r²SCAN single point with electric field gradients (9 atoms, 3,600 k-points, spin-polarised): 6.3 min on 16 vCPUs (Intel Xeon).", "Our DFT code, r²SCAN single point with electric field gradients on a coarser k-mesh as a check (9 atoms, 1,728 k-points, spin-polarised): 69 s on 16 vCPUs (Intel Xeon).", "Our DFT code, r²SCAN single point (9 atoms, 864 k-points, spin-polarised): 76 s on 16 vCPUs (AMD EPYC).", "Together these used 2.3 vCPU-hours."]}}